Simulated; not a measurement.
{"formula": "In(IO3)3", "space_group": "P6_3", "property": "spin–orbit splittings at the band edges", "method": {"name": "r²SCAN with spin–orbit coupling", "program": "dft", "known_error": "In our tests on 11 semiconductors with no atom heavier than tellurium, r²SCAN's split-off energies were typically 5% under the measured ones (in Carrier and Wei, arXiv:cond-mat/0403409), while its gaps are usually too narrow, and its spin splittings have had only one test against measurement (Sakano et al., arXiv:1205.3005)."}, "notes": ["The bands, and so the gap, were made self-consistent with spin–orbit coupling, with no atom moved.", "Coordinates of k are in the reciprocal axes of the conventional cell.", "The remaining notes are on the crystal's structure and ground state.", "A real form can lie above another if it is made at high pressure or temperature. DFT can also misrank two forms, as r²SCAN puts rutile above anatase, and hcp Co above bcc.", "The gap in r²SCAN is typically 20 to 30% too narrow, by our tests."], "caution": "The crystal's structure or ground state is in some doubt; see the notes after the results.", "structure": {"cell": {"a": 9.617, "c": 5.29}, "sites": [["In", "2b", "1/3", "2/3", 0], ["I", "6c", 0.0191, 0.3342, 0.6401], ["O", "6c", 0.0558, 0.2289, 0.8841], ["O", "6c", 0.12, 0.5389, 0.7743], ["O", "6c", 0.1822, 0.714, 0.2415]], "relaxed_in": "r²SCAN", "starting_structure": "a measured one from the Crystallography Open Database"}, "values": {"r²SCAN_gap_without_the_coupling_eV": 4.07, "r²SCAN_gap_with_the_coupling_eV": 4.01, "valence_top_at": "near k = (0.33, 0.33, 0.15)", "conduction_bottom_at": "near k = (0, 0, 0.02)", "valence_spin_splitting_meV": 2, "conduction_spin_splitting_meV": 7, "conduction_spin_splitting_coefficient_α_eV_Å": 0.17}, "ground_state": {"method": "r²SCAN", "program": "dft", "energy_above_hull_meV_per_atom": 9, "magnetic_order": "none"}, "notes_on_the_results": {"notes": ["Without the coupling, neither edge is a threefold level that lies clear of the other bands, so no split-off energy is given.", "Spins at the valence edge: the band's two branches lie 2.1 meV apart. The edge is a valley away from the k-points at which time reversal makes them meet, so it has no linear coefficient.", "Spins at the conduction edge: the band's two branches lie 7.0 meV apart. The edge lies 0.025 Å⁻¹ from Γ, where time reversal makes them meet, and 1.6 meV lower than the band there. Near Γ they part by 2αk, with a linear coefficient α of 0.17 eV Å across [0 0 1] and 0.14 along it. The spins mix Rashba's pattern with a radial one. Their component along any one axis makes up at most 36% of their squared length, with each direction of k weighted by its splitting squared. Rashba's pattern makes up 56% of the spins' squared length, with the same weights.", "The remaining notes are on the crystal's structure and ground state.", "The crystal lies 9 meV per atom above another structure of this formula, a measured one (COD 4503557) in space group R-3."]}, "run_times": {"this_property": ["r²SCAN+SOC single point with band energies (26 atoms, 45 k-points, with a search for the band edges over many further k-points): 82 s on 16 vCPUs (AMD EPYC)."]}}